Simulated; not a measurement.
{"formula": "LiMn2O2(PO4)2", "space_group": "P1", "property": "effective masses", "method": {"name": "r²SCAN+U without spin–orbit coupling or phonons, as the bare bands' conductivity masses, averaged over each edge's carriers at 300 K", "program": "The DFT code and BoltzTraP2 26.3.1"}, "notes": ["A carrier's mass is the harmonic mean over directions.", "The distance to the next band is the least at one k-point, among the states within 0.1 eV of the edge.", "A density-of-states mass is that of one band with both spins which would hold as many carriers.", "The moments are held in their order, which a real crystal may have lost at 300 K. Another order, even of nearly the same energy, can halve or double a heavy mass.", "Values are capped at 50 mₑ. A heavier mass is only rough, and the interpolation's noise can make it far too light.", "These masses can depend strongly on the U, and with the same U two codes differed by a quarter in one of our tests. Real carriers in such a crystal may hop as small polarons, which are left out.", "Coordinates of k are in the reciprocal axes of the conventional cell.", "The remaining notes are on the crystal's structure and ground state.", "In our tests on oxides, the gap in r²SCAN with a U missed measured ones by 0.5 eV on average, and was about as often too wide as too narrow.", "r²SCAN+U can choose the wrong magnetic order, or give one to a crystal that really has none."], "caution": "Some of these results are doubtful; see the notes after them.", "values": {"electron_mass_mₑ": 4.6, "electron_masses_by_direction_mₑ": {"along c": 1.6, "normal to the ac plane": 41, "at 14° from the normal to the bc plane": "over 50"}, "electron_density_of_states_mass_mₑ": 7.3, "effective_density_of_conduction_states_at_300_K_per_cm3": 5e+20, "conduction_bottom_at": "zone-boundary point k = (0, 0.5, −0.5)", "distance_to_the_next_conduction_band_of_its_spin_eV": 0.73, "distance_to_the_conduction_bottom_of_the_other_spin_eV": 1.62, "hole_mass_mₑ": 4.4, "hole_masses_by_direction_mₑ": {"at 5° from c": 1.7, "at 29° from the normal to the ac plane": 14, "at 10° from [1−10]": "over 50"}, "hole_density_of_states_mass_mₑ": 7.0, "effective_density_of_valence_states_at_300_K_per_cm3": 4.7e+20, "valence_top_at": "zone-boundary point k = (0.5, 0.5, −0.5)", "distance_to_the_next_valence_band_of_its_spin_eV": 0.12, "distance_to_the_valence_top_of_the_other_spin_eV": 0.19}, "structure": {"cell": {"a": 5.07, "b": 5.157, "c": 6.896, "alpha": 106.83, "beta": 107.92, "gamma": 98.84}, "sites": [["Li", "1a", 0, 0, 0], ["Mn", "1a", 0.7361, 0.3673, 0.7988], ["Mn", "1a", 0.7399, 0.3724, 0.2909], ["P", "1a", 0.0603, 0.0167, 0.5546], ["P", "1a", 0.4159, 0.7201, 0.0349], ["O", "1a", 0.0379, 0.7046, 0.4502], ["O", "1a", 0.1033, 0.6087, 0.8695], ["O", "1a", 0.367, 0.1499, 0.7241], ["O", "1a", 0.4306, 0.0316, 0.1467], ["O", "1a", 0.4718, 0.5667, 0.1963], ["O", "1a", 0.6256, 0.4211, 0.5314], ["O", "1a", 0.6331, 0.7036, 0.9199], ["O", "1a", 0.8495, 0.3184, 0.0581], ["O", "1a", 0.8566, 0.0449, 0.6833], ["O", "1a", 0.9908, 0.1515, 0.3801]], "relaxed_in": "r²SCAN+U (U = 1.7 eV on Mn)", "starting_structure": "a calculated one from the Alexandria database"}, "ground_state": {"method": "r²SCAN+U", "program": "dft", "energy_above_hull_meV_per_atom": 67, "magnetic_order": "ferrimagnetic"}, "notes_on_the_results": {"notes": ["The conduction band comes within 0.02 eV of its bottom at the zone-boundary point k = (0.5, 0.5, −0.5) too.", "Electrons, whose edge lies at the zone-boundary point k = (0, 0.5, −0.5): 1.61 mₑ along c, 41.4 normal to the ac plane and 72 at 14° from the normal to the bc plane, with a harmonic mean of 4.55. Their band comes within 0.02 eV of that edge at the zone-boundary point k = (0.5, 0.5, −0.5), where the gap counts as direct. Their density-of-states mass, that of one band with both spins which would hold as many carriers as all their valleys do, is 7.32 mₑ. At the edge's own wavevector, the next band of its spin lies 1.00 eV higher. Among the states within 0.1 eV of the edge, that vertical distance falls to about 0.73 eV. The other spin's edge lies about 1.62 eV higher.", "Holes, whose edge lies at the zone-boundary point k = (0.5, 0.5, −0.5): 1.67 mₑ at 5° from c, 14.0 at 29° from the normal to the ac plane and 120 at 10° from [1−10], with a harmonic mean of 4.41. Their density-of-states mass, that of one band with both spins which would hold as many carriers as all their valleys do, is 7.04 mₑ. At the edge's own wavevector, the next band of its spin lies 0.33 eV lower. Among the states within 0.1 eV of the edge, that vertical distance falls to about 0.12 eV. The other spin's edge lies about 0.19 eV lower.", "HSE06 puts the conduction bottom at zone-boundary point k = (0.5, 0.5, −0.5), so the electrons' masses may differ from these.", "HSE06 puts the valence top at zone-boundary point k = (0.5, 0, 0), so the holes' masses may differ from these.", "The gap of these bands, 0.99 eV, is well under HSE06's, 2.62, but HSE06 can overstate the gaps of such compounds, so either may be the nearer."], "on_the_method": {"known_error": "We have no test on magnets or on bands as narrow as its electrons' and holes', whose masses depend strongly on the functional and the U, and whose real carriers often hop as small polarons."}}, "run_times": {"this_property": ["r²SCAN+U single point with band energies, 5 runs (15 atoms, 280 k-points, spin-polarised): from 25 s (bands at 32 k-points) to 73 s (bands at 320 k-points) on 16 vCPUs (Intel Xeon), summing to 4.7 min.", "BoltzTraP2, band interpolation and Boltzmann transport (15 atoms, 6 bands, 499 irreducible k-points): 14 s on 4 vCPUs (Intel Xeon).", "Together these used 75 vCPU-minutes."]}}